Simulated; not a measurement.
{"formula": "ZnSe", "space_group": "Fm-3m", "property": "surface energy and work function", "of": {"face": "(1 1 0)", "termination": "half a plane of ZnSe, with ZnSe at 1.88 Å beneath it as cut"}, "method": {"name": "r²SCAN on a slab", "program": "dft", "known_error": "In our r²SCAN tests, work functions were 0.2 eV too low on average and up to 0.7 (37 faces of 16 crystals), and five elements' mean surface energies within 21% of measurement; compounds' are untested."}, "notes": ["The surface stress is rough: in our test on one face of a metal, it went from 0.8 to 1.9 N/m with the mesh and the thickness.", "The cut leaves half of one plane on each side, and a face that ends in a whole plane can have very different values.", "The cut breaks 20.0 Zn–Se (2.66 Å) bonds per nm², for the two new faces together.", "The slab is bare and stoichiometric. A learned potential (PET-OMat) chose its cut and starting positions, from which r²SCAN relaxed it, with its middle held. A reconstruction may have been missed, and no other thickness was tried."], "caution": "Some of these results are doubtful; see the notes after them.", "values": {"surface_energy_J_per_m2": 0.33, "work_function_eV": 5.25, "tensile_surface_stress_averaged_over_directions_N_per_m": 0.5, "outer_atoms_move_out_from_slab_middle_A": {"Zn": -0.4, "Se": -0.08}}, "measured": ["Measured on ZnSe (F-43m): surface energy 0.6 J/m² ((110) face, fracture energy, fracture experiments).", "Measured on ZnSe (F-43m): work function 4.84 eV."], "structure": {"cell": {"a": 5.316}, "sites": [["Zn", "4a", 0, 0, 0], ["Se", "4b", 0.5, 0.5, 0.5]], "relaxed_in": "r²SCAN", "starting_structure": "a calculated one from the Materials Cloud three-dimensional crystals database, as copied in the data set Massive Atomic Diversity", "slab": {"atoms": 32, "thickness_A": 15.0, "surface_cell": {"a": 5.32, "b": 7.52, "gamma": 90.0}}}, "ground_state": {"method": "r²SCAN", "program": "dft", "energy_above_hull_meV_per_atom": 319, "magnetic_order": "none"}, "notes_on_the_results": {"notes": ["The atoms of so soft a crystal can stay where the learned potential left them, with forces under the limit, so the outer atoms' moves are unsure.", "Another cut of this face gives 0.5 J/m².", "The remaining notes are on the crystal's structure and ground state.", "The crystal lies 319 meV per atom above another structure of this formula, a measured one (COD 9008857) in space group F-43m."]}, "run_times": {"this_property": ["The learned potential PET-OMat, first guess at the structure, which DFT may not use (2 atoms): 9 s on 4 vCPUs (Intel Xeon).", "The learned potential PET-OMat, screening and relaxations of candidate slabs, 4 runs (at most 112 atoms): from 28 s to 2.0 min (both of those: 1 face) on 16 vCPUs, summing to 4.8 min.", "r²SCAN relaxation in a fixed cell, 5 runs (cell with vacuum): from 10 s (12 atoms, 100 k-points, 4 steps) to 95 s (52 atoms, 28 k-points, 5 steps) on 16 vCPUs (AMD EPYC), summing to 3.1 min.", "r²SCAN single point, 5 runs: from 8 s (2 atoms, 6,655 k-points) to 53 s (4 atoms, 3,080 k-points) on 4 vCPUs (AMD EPYC), summing to 2.0 min.", "r²SCAN single point, 5 runs: from 25 s (4 atoms, 3,025 k-points) to 75 s (52 atoms, 55 k-points, cell with vacuum) on 16 vCPUs (AMD EPYC), summing to 3.5 min.", "Together these used 3.2 vCPU-hours.", "These runs were for 5 cuts of its faces together."]}}